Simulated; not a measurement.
{"material": "amorphous SiO₂/largely crystalline HfO₂ with an oxide layer of 50% Al and 50% Mg, at 3.6×10¹⁴ cations/cm²", "family": "thinner and thicker dipole layers between amorphous silica and largely crystalline hafnia", "design": {"dopant": "Mg", "codopant": "Al", "share": 50, "cations": 4}, "added_cations_1e14_per_cm2": {"Al": 1.81, "Mg": 1.81}, "method": "Learned potentials made this structure. NEP89 quenched the two films, and PET-MAD relaxed them, and then, with every mass set to 25 u, melted the middle of the stack at 5000 K, held it at 3200 K for 4.5 ps, cooled it to 1400 K in 9 ps and then to 100 K, and relaxed it. r²SCAN at 500 eV (PAW, Γ point, dipole correction) then relaxed it for up to 12 steps, towards 0.12 eV/Å. Atoms tagged 0 stayed where the potentials put them, and those tagged 2 moved as one body. The undoped stacks' and crystalline oxides' values were calculated beforehand in the DFT code, with the same PAW files. A threshold shift is the vacuum step of a blank, which is the same stack with a layer of HfO₂, less this stack's. The blank's layer has as many cations as this one. What HSE06 adds to the blank is taken from a blank with eight. No cell was tested for whether bonds still join the silica to the hafnia.", "check_against_measurements": "At this dose the method failed its check. With La, Al and Y, mean shifts from the blank were 0.165 V off, where predicting no shift gives 0.166, though the three came out in the measured order. From the stack with no layer, which wasn't the check's zero, they were 0.05 V off. The measured values were interpolated or scaled from other doses, and the other elements and quantities are unchecked at this one. Measured with Al alone, in other stacks: +40 mV for each 10¹⁴/cm² (Suarez-Segovia et al., IEEE Electron Device Letters), and +0.12 V for 0.56 nm of its oxide (Zheng et al., IEEE Transactions on Electron Devices, 2022). Measured with Mg alone, in other stacks: −0.2 V (Ritzenthaler et al., ICICDT 2015) and −0.5 V (Sato et al., VLSI Symposium 2008), both at unknown doses.", "limits": "There is no silicon channel, gate metal or fixed charge, and the layer was put at the interface by hand. The potentials have no explicit long-range electrostatics. PET-MAD's energies favour large dipoles more than r²SCAN's do, so it probably exaggerates differences between layers. The slab's free faces can set its gap. The melt's height is fixed by an assumed volume for each oxide, which the added thickness mostly repeats.", "note": "This is one small glass. Its step scatters from glass to glass by 0.6 to 1.2 V, depending on the layer, so only the mean of many is a prediction. A state's shares are as the DFT code divides it among the atoms, and another division would give other shares.", "zero_of_the_shifts": "The blank only adds HfO₂ to HfO₂, which should shift nothing, yet its vacuum step lies 0.21 ± 0.05 V from that of the stack with no layer, for an unknown cause. So the zero of these shifts is unsure by about that much, and those from the blank were mostly more negative than the measured ones. This layer's mean shift is negative from the blank and positive from the stack with no layer, so the calculation doesn't show which way it moves a threshold.", "threshold_shift_of_all_cells_V": {"mean": -0.054, "standard_error": 0.075, "cells": 126, "mean_from_the_stack_with_no_layer": 0.156}, "r2SCAN": {"vacuum_step_hafnia_less_silica_eV": -0.044, "slab_gap_eV": 3.905, "highest_filled_state_shares": {"O": 0.94, "Si": 0.0, "Hf": 0.06, "Mg": 0.0, "Al": 0.01}, "lowest_empty_state_shares": {"O": 0.64, "Si": 0.2, "Hf": 0.11, "Mg": 0.06, "Al": 0.0}, "threshold_shift_V": -1.624, "largest_force_left_eV_per_angstrom": 0.31, "dopants": {"Al": {"effective_coordination_number": 4.59, "oxygen_bond_angstrom": 1.875, "share_of_its_oxygens_on_Si": 0.1, "share_of_its_oxygens_on_Hf": 1.0}, "Mg": {"effective_coordination_number": 3.39, "oxygen_bond_angstrom": 2.025, "share_of_its_oxygens_on_Si": 0.57, "share_of_its_oxygens_on_Hf": 0.71}}, "Si_O_Si_bridges": 43, "oxygens_on_one_Si": 10, "O_O_bonds": 0}, "structure_from_the_learned_potentials": {"cell_angstrom": [10.5, 10.5, 27.0], "elements": "O O O Si O O Si O O Si Si Si O O Si Si O Si O Si O Si Si Si O O Si O Si O O O Si Si O O Si O O Si O O Si O O O O O O O O O O Si O Si Si O O Si O O O O O O O O Si O O O O O O O Hf Hf Hf Hf Hf Hf O Hf O Hf O O O O Hf O Hf O O O Hf O O Hf O O O O O O Hf Hf O O O O Hf Hf O O O O O O O O O O Hf O O O O O Hf Hf Hf Hf O Hf O Hf O O O O O Hf O O Mg O Mg Al O Al O", "tags": "100100001000001110111101111100100010100001000010111100110001100001110101211222212111111212221122221122111111212121212111212221212211222212121221111111111", "positions_angstrom": [[1.74, 10.362, 12.944], [1.394, 6.51, 7.275], [8.62, 4.161, 5.018], [0.805, 6.807, 10.79], [8.257, 10.079, 8.557], [5.277, 7.773, 5.489], [3.845, 8.242, 6.057], [9.301, 0.424, 6.456], [5.126, 8.327, 9.964], [4.896, 7.31, 8.768], [1.675, 0.043, 8.643], [8.517, 4.153, 8.146], [9.757, 8.275, 7.189], [2.667, 0.768, 7.606], [8.108, 10.056, 10.157], [6.311, 1.606, 11.161], [4.84, 1.834, 11.884], [6.628, 7.547, 6.343], [4.381, 5.903, 9.362], [3.085, 10.426, 17.051], [3.808, 2.17, 9.561], [7.633, 7.955, 12.014], [4.367, 3.67, 6.06], [4.8, 8.19, 11.544], [9.245, 0.361, 11.006], [10.143, 6.068, 11.591], [8.732, 5.293, 11.199], [1.322, 8.164, 11.523], [2.022, 5.938, 5.892], [6.277, 7.185, 7.91], [8.078, 8.498, 10.551], [3.202, 4.806, 5.926], [3.911, 0.792, 6.596], [8.727, 9.536, 7.107], [6.318, 2.511, 9.722], [3.847, 7.892, 7.661], [2.152, 9.557, 11.655], [3.892, 2.138, 5.638], [4.679, 3.568, 7.65], [0.535, 7.675, 7.996], [0.061, 2.708, 6.186], [7.243, 1.753, 12.45], [7.195, 4.681, 5.688], [7.486, 8.92, 6.275], [1.434, 8.998, 8.239], [0.747, 5.16, 5.176], [8.558, 8.694, 13.101], [3.81, 9.864, 5.815], [0.065, 7.144, 9.409], [6.633, 0.145, 10.537], [6.112, 8.382, 12.419], [2.121, 2.297, 11.661], [7.202, 4.192, 7.226], [10.064, 4.243, 5.837], [7.621, 6.343, 11.776], [3.633, 5.63, 10.783], [5.148, 2.332, 8.578], [7.341, 6.294, 5.627], [0.371, 0.977, 8.442], [3.589, 2.603, 11.118], [1.827, 10.494, 10.281], [2.702, 7.331, 5.303], [9.688, 4.899, 7.289], [8.979, 2.593, 8.262], [5.714, 4.137, 5.21], [2.043, 5.806, 10.556], [3.963, 4.172, 11.314], [8.488, 4.872, 9.614], [9.943, 1.676, 7.311], [4.135, 6.741, 11.842], [5.21, 1.019, 7.592], [3.728, 9.343, 11.803], [9.91, 0.733, 21.982], [7.742, 6.683, 17.009], [8.76, 4.006, 12.115], [1.161, 3.126, 19.966], [2.914, 4.543, 20.448], [1.161, 1.88, 21.554], [8.167, 7.125, 21.558], [1.044, 3.261, 17.529], [6.413, 4.544, 20.447], [8.086, 2.902, 17.897], [6.419, 9.278, 18.218], [4.501, 7.986, 17.853], [3.339, 2.408, 14.173], [1.578, 1.612, 13.868], [9.804, 4.285, 18.313], [8.172, 8.374, 19.975], [4.471, 9.675, 16.56], [1.163, 5.654, 20.167], [9.914, 9.789, 20.46], [1.164, 8.375, 19.974], [10.144, 0.317, 16.388], [6.443, 1.641, 17.819], [9.917, 8.422, 21.937], [2.912, 8.423, 21.93], [8.162, 1.878, 21.552], [2.911, 3.176, 21.923], [5.252, 6.519, 16.93], [5.288, 2.599, 14.444], [9.912, 3.174, 21.928], [4.662, 0.405, 20.164], [10.039, 9.663, 18.253], [0.825, 4.719, 16.329], [6.388, 4.3, 18.362], [10.264, 7.822, 16.151], [1.053, 8.167, 17.817], [9.644, 5.767, 16.682], [4.664, 5.658, 20.159], [9.76, 1.854, 17.676], [6.41, 3.175, 21.918], [2.894, 3.964, 18.255], [2.91, 9.792, 20.457], [8.378, 3.975, 14.085], [2.917, 5.981, 21.976], [5.231, 3.793, 16.152], [8.164, 0.401, 20.168], [9.247, 5.784, 14.614], [10.131, 10.281, 14.496], [5.954, 1.006, 15.288], [2.912, 0.735, 21.979], [10.393, 1.938, 12.79], [1.16, 0.403, 20.169], [4.66, 3.131, 19.964], [6.412, 9.792, 20.456], [8.121, 10.019, 16.51], [6.414, 5.981, 21.975], [3.342, 1.496, 17.262], [8.168, 3.126, 19.966], [8.165, 5.654, 20.164], [8.888, 0.733, 13.257], [4.623, 2.968, 17.85], [4.661, 1.881, 21.548], [4.665, 7.127, 21.554], [9.913, 5.979, 21.98], [9.914, 4.541, 20.452], [7.994, 4.252, 16.346], [1.164, 7.126, 21.559], [6.483, 4.097, 13.883], [6.415, 8.423, 21.928], [2.888, 9.609, 18.45], [4.663, 8.38, 19.972], [6.41, 0.734, 21.977], [8.348, 8.394, 17.83], [0.955, 1.938, 15.808], [9.985, 6.996, 18.373], [0.415, 1.485, 10.961], [1.638, 9.95, 16.429], [9.7, 7.754, 14.312], [6.465, 5.28, 16.81], [8.654, 2.074, 14.747], [6.38, 0.114, 16.774], [2.713, 7.166, 17.7]]}, "structure_after_r2SCAN": {"cell_angstrom": [10.5, 10.5, 27.0], "elements": "O O O Si O O Si O O Si Si Si O O Si Si O Si O Si O Si Si Si O O Si O Si O O O Si Si O O Si O O Si O O Si O O O O O O O O O O Si O Si Si O O Si O O O O O O O O Si O O O O O O O Hf Hf Hf Hf Hf Hf O Hf O Hf O O O O Hf O Hf O O O Hf O O Hf O O O O O O Hf Hf O O O O Hf Hf O O O O O O O O O O Hf O O O O O Hf Hf Hf Hf O Hf O Hf O O O O O Hf O O Mg O Mg Al O Al O", "tags": "100100001000001110111101111100100010100001000010111100110001100001110101211222212111111212221122221122111111212121212111212221212211222212121221111111111", "positions_angstrom": [[1.532, 10.516, 12.771], [1.394, 6.51, 7.275], [8.62, 4.161, 5.018], [0.714, 6.782, 10.797], [8.257, 10.079, 8.557], [5.277, 7.773, 5.489], [3.845, 8.242, 6.057], [9.301, 0.424, 6.456], [4.969, 8.333, 9.986], [4.896, 7.31, 8.768], [1.675, 0.043, 8.643], [8.517, 4.153, 8.146], [9.757, 8.275, 7.189], [2.667, 0.768, 7.606], [8.034, 9.908, 10.137], [6.314, 1.522, 11.115], [4.814, 1.785, 11.812], [6.628, 7.547, 6.343], [4.319, 5.914, 9.352], [3.06, 9.693, 16.668], [3.8, 2.157, 9.536], [7.455, 7.722, 11.918], [4.367, 3.67, 6.06], [4.643, 8.153, 11.569], [9.2, 0.092, 11.053], [10.009, 6.092, 11.626], [8.663, 5.169, 11.156], [1.248, 8.146, 11.512], [2.022, 5.938, 5.892], [6.277, 7.185, 7.91], [7.878, 8.334, 10.47], [3.202, 4.806, 5.926], [3.911, 0.792, 6.596], [8.727, 9.536, 7.107], [6.328, 2.474, 9.718], [3.847, 7.892, 7.661], [2.055, 9.557, 11.64], [3.892, 2.138, 5.638], [4.679, 3.568, 7.65], [0.535, 7.675, 7.996], [0.061, 2.708, 6.186], [7.207, 1.503, 12.463], [7.195, 4.681, 5.688], [7.486, 8.92, 6.275], [1.434, 8.998, 8.239], [0.747, 5.16, 5.176], [8.432, 8.304, 13.032], [3.81, 9.864, 5.815], [0.025, 7.135, 9.396], [6.577, 0.068, 10.467], [5.997, 8.252, 12.393], [1.998, 2.354, 11.559], [7.202, 4.192, 7.226], [10.064, 4.243, 5.837], [7.455, 6.114, 11.713], [3.535, 5.598, 10.748], [5.148, 2.332, 8.578], [7.341, 6.294, 5.627], [0.371, 0.977, 8.442], [3.511, 2.584, 11.079], [1.865, 10.467, 10.253], [2.702, 7.331, 5.303], [9.688, 4.899, 7.289], [8.979, 2.593, 8.262], [5.714, 4.137, 5.21], [1.929, 5.748, 10.552], [3.909, 4.144, 11.269], [8.451, 4.949, 9.54], [9.943, 1.676, 7.311], [3.973, 6.709, 11.83], [5.21, 1.019, 7.592], [3.614, 9.32, 11.937], [9.873, -0.037, 21.6], [7.773, 5.983, 16.501], [8.778, 3.734, 11.792], [1.123, 2.356, 19.584], [2.876, 3.774, 20.065], [1.123, 1.111, 21.172], [8.129, 6.356, 21.175], [1.009, 2.532, 17.272], [6.375, 3.775, 20.065], [8.079, 2.141, 17.482], [6.357, 8.541, 17.834], [4.465, 7.253, 17.478], [3.374, 2.196, 13.999], [1.53, 1.693, 13.82], [9.81, 3.593, 17.942], [8.135, 7.605, 19.593], [4.44, 8.942, 16.142], [1.125, 4.884, 19.785], [9.876, 9.02, 20.078], [1.127, 7.606, 19.592], [10.082, -0.36, 16.118], [6.419, 0.9, 17.42], [9.879, 7.652, 21.554], [2.875, 7.654, 21.548], [8.124, 1.109, 21.17], [2.873, 2.406, 21.54], [5.295, 5.803, 16.634], [5.373, 2.066, 14.074], [9.874, 2.405, 21.545], [4.624, -0.364, 19.781], [9.963, 8.899, 17.858], [0.736, 3.795, 15.806], [6.42, 3.555, 17.98], [10.437, 6.993, 15.691], [1.049, 7.449, 17.406], [9.679, 5.05, 16.304], [4.626, 4.888, 19.777], [9.795, 1.115, 17.508], [6.372, 2.405, 21.536], [2.873, 3.237, 17.883], [2.873, 9.022, 20.074], [8.498, 3.267, 13.8], [2.88, 5.211, 21.593], [5.269, 3.139, 15.833], [8.127, -0.368, 19.786], [9.276, 5.07, 14.212], [10.154, 9.594, 14.22], [5.873, 0.361, 14.874], [2.874, -0.034, 21.596], [10.094, 1.824, 12.971], [1.122, -0.366, 19.787], [4.622, 2.362, 19.582], [6.374, 9.023, 20.074], [8.049, 9.255, 16.115], [6.376, 5.212, 21.592], [3.376, 0.749, 16.917], [8.13, 2.356, 19.584], [8.127, 4.885, 19.781], [8.798, 0.105, 13.314], [4.623, 2.245, 17.482], [4.623, 1.112, 21.166], [4.628, 6.358, 21.172], [9.875, 5.21, 21.598], [9.876, 3.771, 20.07], [8.056, 3.553, 15.99], [1.126, 6.357, 21.176], [6.603, 3.625, 13.729], [6.377, 7.654, 21.545], [2.892, 8.865, 18.066], [4.626, 7.61, 19.589], [6.372, -0.035, 21.594], [8.263, 7.655, 17.461], [1.005, 1.193, 15.649], [9.944, 6.286, 17.952], [0.219, 1.455, 11.112], [1.585, 9.229, 16.113], [9.676, 7.043, 13.922], [6.487, 4.554, 16.401], [8.599, 1.221, 14.941], [6.307, -0.598, 16.349], [2.686, 6.417, 17.304]]}, "run_times": ["melt and quench of 2 cells with the learned potential PET-MAD, 64 runs (153 atoms): 1,910 to 5,342 s each on 4 vCPUs (AMD EPYC, Intel Xeon).", "r²SCAN relaxation, 128 runs (153 atoms): 105 to 599 s each on 16 vCPUs (AMD EPYC, Intel Xeon).", "HSE06 single point, 3 runs (153 atoms): 315 to 392 s each on 16 vCPUs (AMD EPYC)."]}